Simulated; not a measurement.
{"material": "HfB₂ on ZnSe(001)", "family": "semiconductors under one contact", "design": {"semiconductor": "ZnSe", "face": "(001)", "contact": "HfB2"}, "name": "HfB₂ on ZnSe(001)", "semiconductor": "ZnSe", "semiconductor_face": "(001)", "contact": "HfB2", "contact_structure": "AlB₂ type", "contact_space_group": "P6/mmm", "spin": "none, so any magnetic order is left out", "terminating_element": null, "segregated_element": null, "method": "Periodic cells of alternating semiconductor and contact, each with two interfaces and its own orientation of the contact, which takes the strain. The learned potential PET-MAD chose each cell's endings and arrangement. Our DFT code then relaxed all but the semiconductor's middle in r²SCAN (PAW, 480 eV). A barrier joins r²SCAN's Fermi level to the bulk's HSE06 band edges through the electrostatic potential in that middle, with spin–orbit coupling in the valence edge. It and the interface energy are means of the cell's two interfaces. The interface energy is against the bulk semiconductor and the strained contact, whose strain energy is the learned potential's, at the chemical potentials given, which are in the middle of any range that is left free, and against the pure element for any added atoms. That with no reservoir has each cell at the potentials that favour it least, of those that the two crystals allow. A relaxation has settled once its forces are under 0.12 eV/Å and the next step promises under 0.03 eV, or once they are under 0.35 eV/Å and two steps have gained under 0.03 eV.", "check_against_measurements": {"summary": "The calculated electron barriers were compared with 84 published values, for cleanly laid metals and a few silicides on 16 semiconductors, and their difference between two semiconductors under one contact was 0.42 eV off (root mean square), or 0.38 eV without two partly finished cases. Diamond, SiC, GaN and ZnO were then set aside, as their barriers had been 0.6 to 1.2 eV off in separate checks of changing the contact, and on the other eleven it was 0.30 eV off, against 0.58 eV for predicting none, with barriers that were 0.16 eV too low on average, and nearly 0.4 eV on ZnS, ZnTe and CdTe. The difference between two contacts on one III–V crystal was worse than predicting none, and so was that between two nitrides or other such compounds on Si or Ge. On Ge, counting a later comparison, six of the seven contacts that were calculated under 0.35 eV measure 0.49 to 0.60. The ordered alloys, InAs, GaSb, AlSb, AlP, BP, BAs, BeTe, CdSe, the polar faces of CdS, compound contacts on any of these but Si and Ge, hole barriers, interface energies and the effect of changing the face are unchecked.", "properties": {"electron barrier": {"bar": "missed, with an error in a change of 0.42 eV, against a bar of 0.40 and 1.50 for predicting no change, once two partly finished cases are counted", "least_change_taken_as_resolved": "0.45 eV"}}, "failed": {"a barrier's change between two contacts on one III–V crystal": "an error in a change of 0.22 eV, against a bar of 0.40 and 0.17 for predicting no change", "a barrier's change between two nitrides or other such compounds on Si or Ge": "an error in a change of 0.36 eV, against a bar of 0.40 and 0.26 for predicting no change"}}, "notes": ["with one cell, the barrier is that of the arrangement found, and another search could give a different one", "every interface is clean and at 0 K; the search lets the outer 3 to 4 Å of each crystal mix, which for a reactive metal can take up most or all of the contact, as that may be only 11 Å thick", "the search is short and can miss the lowest arrangement, and the barriers have no image lowering or band bending", "the k-mesh is shifted to leave out the zone's centre, so states at a band's very edge aren't sampled; a negative barrier means that the Fermi level lies in the band, and its size is rough", "VASP supplied the band edges' small steps from the k-mesh to the true extrema, and the spin–orbit shift"], "caution": "Some of these results are doubtful; see the notes after them.", "electron_barrier_eV": 1.01, "hole_barrier_eV": 1.28, "hse06_band_gap_eV": 2.29, "interface_energy_J_per_m2": 1.0, "interface_energy_with_no_reservoir_J_per_m2": 3.2, "values_are": "means over the cells", "cells_without_a_result": 0, "barrier_standard_error_eV": 0.25, "barrier_standard_error_is": "from the difference between a cell's two interfaces", "chemical_potentials_against_the_elements_eV": {"Zn": -0.85, "Se": -0.85, "Hf": -1.6, "B": -0.8}, "cells": [{"contact_face": "(0001)", "contact_strains_percent": [4.3, 0.4], "area_angstrom2": 80.3, "formula": "B72Hf45Se47Zn38", "electron_barrier_eV": 1.01, "hole_barrier_eV": 1.28, "interface_energy_J_per_m2": 1.0, "rough_electron_barriers_at_the_semiconductors_upper_and_lower_faces_from_the_field_in_its_middle_eV": [0.76, 1.25], "k_mesh": [6, 2, 1], "largest_force_eV_per_angstrom": 0.034, "relaxation_settled": true, "thickest_mixed_layer_angstrom": 0.0, "contact_atoms": 117, "contact_atoms_over_3.6_angstrom_from_the_semiconductors": 95, "structure_from_the_learned_potential": {"lattice_angstrom": [[4.007, 4.007, 0.0], [-12.022, 8.015, 0.0], [-4.347, 4.574, 40.543]], "species": ["B", "B", "B", "B", "B", "B", "B", "B", "B", "B", "B", "B", "B", "B", "B", "B", "B", "B", "Hf", "Hf", "Hf", "Hf", "Hf", "Hf", "Hf", "Hf", "Hf", "Se", "Se", "Se", "Se", "Se", "Se", "Zn", "Zn", "Zn", "Zn", "Se", "Se", "Se", "Se", "Se", "Zn", "Zn", "Zn", "Zn", "Zn", "Se", "Se", "Se", "Se", "Se", "Zn", "Zn", "Zn", "Zn", "Zn", "Se", "Se", "Se", "Se", "Se", "Zn", "Zn", "Zn", "Zn", "Zn", "Se", "Se", "Se", "Se", "Se", "Zn", "Zn", "Zn", "Zn", "Zn", "Se", "Se", "Se", "Se", "Se", "Zn", "Zn", "Zn", "Zn", "Zn", "Se", "Se", "Se", "Se", "Se", "Zn", "Zn", "Zn", "Zn", "Zn", "Se", "Se", "Se", "Se", "Se", "Zn", "Zn", "Zn", "Zn", "Se", "Se", "Se", "Se", "Se", "Se", "Hf", "Hf", "Hf", "Hf", "Hf", "Hf", "Hf", "Hf", "Hf", "B", "B", "B", "B", "B", "B", "B", "B", "B", "B", "B", "B", "B", "B", "B", "B", "B", "B", "Hf", "Hf", "Hf", "Hf", "Hf", "Hf", "Hf", "Hf", "Hf", "B", "B", "B", "B", "B", "B", "B", "B", "B", "B", "B", "B", "B", "B", "B", "B", "B", "B", "Hf", "Hf", "Hf", "Hf", "Hf", "Hf", "Hf", "Hf", "Hf", "B", "B", "B", "B", "B", "B", "B", "B", "B", "B", "B", "B", "B", "B", "B", "B", "B", "B", "Hf", "Hf", "Hf", "Hf", "Hf", "Hf", "Hf", "Hf", "Hf"], "cartesian_positions_angstrom": [[-1.414, 3.792, -15.114], [-0.06, 5.152, -15.117], [-6.795, 5.078, -15.097], [-3.667, 5.984, -15.105], [1.695, 4.684, -15.09], [-3.19, 4.238, -15.1], [-0.53, 6.89, -15.1], [-5.907, 8.202, -15.073], [-0.957, 2.023, -15.079], [0.783, 1.55, -15.069], [-2.325, 7.331, -15.08], [-5.442, 6.42, -15.068], [-9.037, 7.314, -15.052], [-8.135, 10.434, -15.048], [2.128, 2.893, -15.049], [-10.796, 7.769, -15.028], [-4.563, 9.547, -15.035], [-7.696, 8.66, -15.022], [-7.225, 6.843, -13.44], [-2.738, 2.472, -13.463], [-1.85, 5.552, -13.464], [-4.985, 4.645, -13.449], [0.342, 3.424, -13.442], [-4.116, 7.726, -13.417], [3.46, 4.232, -13.415], [-6.361, 9.953, -13.374], [-9.511, 9.125, -13.354], [-6.769, 4.973, -11.579], [-8.971, 7.276, -11.53], [-3.565, 5.73, -11.505], [-0.008, 5.449, -11.5], [0.242, 1.807, -11.466], [-8.235, 10.481, -11.415], [-5.89, 7.749, -11.13], [-6.286, 10.266, -9.652], [1.833, 2.146, -9.558], [-1.896, 5.906, -9.383], [-5.989, 8.088, -8.714], [1.945, 4.226, -8.529], [-1.975, 3.75, -8.546], [-5.881, 4.085, -8.558], [-10.129, 8.155, -8.267], [-3.826, 7.979, -7.163], [-0.039, 4.017, -7.11], [-3.925, 3.963, -7.098], [-7.97, 8.001, -7.103], [3.772, 4.041, -6.975], [-0.01, 2.036, -5.614], [-8.004, 5.989, -5.725], [-8.003, 9.994, -5.67], [-0.002, 5.995, -5.63], [-4.014, 6.019, -5.696], [-6.011, 10.018, -4.25], [-2.004, 6.011, -4.25], [-6.011, 6.011, -4.25], [2.004, 2.004, -4.25], [-2.004, 2.004, -4.25], [-10.018, 8.014, -2.834], [-2.004, 8.014, -2.834], [-6.011, 8.014, -2.834], [2.004, 4.007, -2.834], [-2.004, 4.007, -2.834], [-4.007, 8.014, -1.417], [0.0, 4.007, -1.417], [-4.007, 4.007, -1.417], [-8.014, 8.014, -1.417], [0.0, 0.0, -1.417], [-8.014, 6.011, 0.0], [0.0, 6.011, 0.0], [-4.007, 6.011, 0.0], [-8.014, 10.018, 0.0], [0.0, 2.004, 0.0], [-2.004, 6.011, 1.417], [2.004, 2.004, 1.417], [-2.004, 2.004, 1.417], [-6.011, 6.011, 1.417], [-6.011, 10.018, 1.417], [-2.004, 8.014, 2.834], [2.004, 4.007, 2.834], [-2.004, 4.007, 2.834], [-6.011, 8.014, 2.834], [-10.018, 8.014, 2.834], [0.0, 4.007, 4.25], [-8.014, 8.014, 4.25], [0.0, 0.0, 4.25], [-4.007, 4.007, 4.25], [-4.007, 8.014, 4.25], [-0.001, 6.002, 5.646], [-7.975, 10.013, 5.69], [-0.025, 2.007, 5.65], [-4.036, 6.014, 5.675], [-8.009, 6.016, 5.719], [-2.013, 5.993, 7.001], [-2.02, 1.983, 7.034], [-10.023, 9.898, 7.009], [-6.012, 6.18, 7.155], [-5.989, 9.993, 7.223], [-5.917, 3.978, 8.406], [1.92, 3.974, 8.441], [-2.03, 3.985, 8.476], [-9.941, 8.064, 8.54], [-6.07, 8.028, 8.749], [0.003, 0.013, 9.59], [-3.928, 7.927, 9.713], [-0.035, 3.994, 9.822], [-4.019, 3.943, 9.875], [-0.06, 5.908, 11.411], [-0.467, 2.115, 11.46], [-3.527, 5.881, 11.47], [-8.217, 10.592, 11.591], [-6.75, 5.181, 11.605], [-8.991, 7.424, 11.663], [-2.583, 2.554, 13.486], [-6.272, 10.122, 13.493], [-4.031, 7.847, 13.486], [-4.903, 4.766, 13.487], [-7.158, 6.988, 13.499], [-1.766, 5.661, 13.498], [0.467, 3.497, 13.511], [-9.363, 9.234, 13.518], [-0.449, 0.353, 13.534], [-8.461, 5.662, 15.118], [-2.229, 7.442, 15.125], [-5.347, 6.534, 15.123], [-4.439, 2.992, 15.128], [-7.587, 8.785, 15.135], [-3.096, 4.338, 15.131], [-10.687, 7.894, 15.145], [0.037, 5.256, 15.145], [0.888, 1.68, 15.152], [-3.57, 6.093, 15.143], [2.241, 3.025, 15.152], [-6.697, 5.194, 15.146], [-5.805, 8.32, 15.147], [-0.853, 2.151, 15.162], [-1.314, 3.903, 15.158], [-8.028, 10.563, 15.167], [1.796, 4.802, 15.168], [-8.927, 7.432, 15.169], [-4.896, 4.772, 16.855], [-1.773, 5.676, 16.858], [-7.129, 6.993, 16.856], [-4.011, 7.885, 16.853], [-9.352, 9.234, 16.87], [-6.237, 10.114, 16.863], [0.456, 3.459, 16.872], [-0.438, 0.338, 16.873], [-2.662, 2.567, 16.865], [-4.452, 2.995, 18.587], [-1.335, 3.89, 18.591], [-6.68, 5.215, 18.58], [-3.563, 6.108, 18.583], [-8.907, 7.444, 18.584], [-5.791, 8.331, 18.58], [0.89, 1.663, 18.591], [-8.016, 10.564, 18.588], [1.782, 4.781, 18.593], [-3.104, 4.343, 18.587], [0.012, 5.236, 18.592], [-5.333, 6.562, 18.58], [-2.215, 7.455, 18.583], [-7.56, 8.789, 18.582], [-8.45, 5.671, 18.58], [2.238, 3.009, 18.592], [-10.676, 7.902, 18.587], [-0.879, 2.12, 18.593], [-4.891, 4.78, 20.308], [-1.777, 5.672, 20.312], [-7.117, 7.005, 20.3], [-4.0, 7.896, 20.304], [-9.347, 9.236, 20.306], [-6.228, 10.124, 20.302], [0.446, 3.449, 20.315], [-0.444, 0.332, 20.311], [-2.67, 2.557, 20.314], [-4.454, 2.993, 22.037], [-1.341, 3.884, 22.038], [-6.67, 5.222, 22.023], [-3.558, 6.111, 22.031], [-8.9, 7.451, 22.017], [-5.781, 8.34, 22.017], [0.886, 1.661, 22.027], [-8.015, 10.566, 22.02], [1.774, 4.775, 22.036], [-3.105, 4.34, 22.037], [0.007, 5.231, 22.04], [-5.324, 6.568, 22.023], [-2.21, 7.458, 22.031], [-7.554, 8.796, 22.017], [-8.441, 5.679, 22.018], [2.232, 3.007, 22.03], [-10.675, 7.906, 22.021], [-0.885, 2.115, 22.037], [-4.884, 4.783, 23.762], [-1.781, 5.669, 23.769], [-7.103, 7.019, 23.733], [-3.987, 7.905, 23.743], [-9.346, 9.235, 23.737], [-6.221, 10.135, 23.729], [0.434, 3.441, 23.762], [-0.45, 0.326, 23.746], [-2.68, 2.549, 23.77]]}, "structure_relaxed_in_r2scan": {"lattice_angstrom": [[4.007, 4.007, 0.0], [-12.022, 8.015, 0.0], [-4.361, 4.556, 40.573]], "species": ["B", "B", "B", "B", "B", "B", "B", "B", "B", "B", "B", "B", "B", "B", "B", "B", "B", "B", "Hf", "Hf", "Hf", "Hf", "Hf", "Hf", "Hf", "Hf", "Hf", "Se", "Se", "Se", "Se", "Se", "Se", "Zn", "Zn", "Zn", "Zn", "Se", "Se", "Se", "Se", "Se", "Zn", "Zn", "Zn", "Zn", "Zn", "Se", "Se", "Se", "Se", "Se", "Zn", "Zn", "Zn", "Zn", "Zn", "Se", "Se", "Se", "Se", "Se", "Zn", "Zn", "Zn", "Zn", "Zn", "Se", "Se", "Se", "Se", "Se", "Zn", "Zn", "Zn", "Zn", "Zn", "Se", "Se", "Se", "Se", "Se", "Zn", "Zn", "Zn", "Zn", "Zn", "Se", "Se", "Se", "Se", "Se", "Zn", "Zn", "Zn", "Zn", "Zn", "Se", "Se", "Se", "Se", "Se", "Zn", "Zn", "Zn", "Zn", "Se", "Se", "Se", "Se", "Se", "Se", "Hf", "Hf", "Hf", "Hf", "Hf", "Hf", "Hf", "Hf", "Hf", "B", "B", "B", "B", "B", "B", "B", "B", "B", "B", "B", "B", "B", "B", "B", "B", "B", "B", "Hf", "Hf", "Hf", "Hf", "Hf", "Hf", "Hf", "Hf", "Hf", "B", "B", "B", "B", "B", "B", "B", "B", "B", "B", "B", "B", "B", "B", "B", "B", "B", "B", "Hf", "Hf", "Hf", "Hf", "Hf", "Hf", "Hf", "Hf", "Hf", "B", "B", "B", "B", "B", "B", "B", "B", "B", "B", "B", "B", "B", "B", "B", "B", "B", "B", "Hf", "Hf", "Hf", "Hf", "Hf", "Hf", "Hf", "Hf", "Hf"], "cartesian_positions_angstrom": [[-1.396, 3.818, -15.121], [-0.045, 5.176, -15.134], [-6.786, 5.096, -15.124], [-3.652, 6.005, -15.131], [1.713, 4.707, -15.114], [-3.173, 4.264, -15.13], [-0.511, 6.921, -15.136], [-5.895, 8.218, -15.108], [-0.943, 2.042, -15.107], [0.799, 1.565, -15.105], [-2.311, 7.358, -15.109], [-5.431, 6.451, -15.099], [-9.023, 7.332, -15.082], [-8.122, 10.448, -15.072], [2.144, 2.908, -15.076], [-10.779, 7.79, -15.051], [-4.554, 9.565, -15.082], [-7.676, 8.678, -15.053], [-7.214, 6.847, -13.464], [-2.738, 2.482, -13.473], [-1.829, 5.591, -13.479], [-4.986, 4.68, -13.472], [0.36, 3.437, -13.468], [-4.098, 7.746, -13.443], [3.481, 4.246, -13.425], [-6.345, 9.982, -13.39], [-9.484, 9.133, -13.378], [-6.757, 4.952, -11.556], [-8.952, 7.284, -11.537], [-3.503, 5.66, -11.493], [0.025, 5.391, -11.519], [0.236, 1.829, -11.475], [-8.27, 10.508, -11.412], [-5.868, 7.59, -11.12], [-6.298, 10.237, -9.728], [1.813, 2.142, -9.542], [-2.023, 5.919, -9.276], [-5.992, 8.082, -8.705], [1.938, 4.228, -8.515], [-1.988, 3.738, -8.529], [-5.897, 4.1, -8.505], [-10.136, 8.121, -8.29], [-3.86, 7.994, -7.134], [-0.041, 4.008, -7.102], [-3.929, 3.95, -7.064], [-7.978, 7.994, -7.112], [3.77, 4.028, -6.974], [-0.008, 2.026, -5.614], [-8.009, 5.996, -5.706], [-8.005, 9.985, -5.668], [-0.003, 5.983, -5.621], [-4.017, 6.017, -5.683], [-6.011, 10.018, -4.25], [-2.004, 6.011, -4.25], [-6.011, 6.011, -4.25], [2.004, 2.004, -4.25], [-2.004, 2.004, -4.25], [-10.018, 8.014, -2.834], [-2.004, 8.014, -2.834], [-6.011, 8.014, -2.834], [2.004, 4.007, -2.834], [-2.004, 4.007, -2.834], [-4.007, 8.014, -1.417], [0.0, 4.007, -1.417], [-4.007, 4.007, -1.417], [-8.014, 8.014, -1.417], [0.0, 0.0, -1.417], [-8.014, 6.011, 0.0], [0.0, 6.011, 0.0], [-4.007, 6.011, 0.0], [-8.014, 10.018, 0.0], [0.0, 2.004, 0.0], [-2.004, 6.011, 1.417], [2.004, 2.004, 1.417], [-2.004, 2.004, 1.417], [-6.011, 6.011, 1.417], [-6.011, 10.018, 1.417], [-2.004, 8.014, 2.834], [2.004, 4.007, 2.834], [-2.004, 4.007, 2.834], [-6.011, 8.014, 2.834], [-10.018, 8.014, 2.834], [0.0, 4.007, 4.25], [-8.014, 8.014, 4.25], [0.0, 0.0, 4.25], [-4.007, 4.007, 4.25], [-4.007, 8.014, 4.25], [-0.006, 6.002, 5.645], [-7.968, 10.01, 5.678], [-0.034, 2.005, 5.638], [-4.031, 6.01, 5.675], [-7.994, 6.01, 5.703], [-2.014, 5.994, 7.01], [-2.021, 1.981, 7.03], [-10.029, 9.872, 6.971], [-6.006, 6.176, 7.156], [-5.966, 9.966, 7.196], [-5.93, 3.972, 8.424], [1.912, 3.95, 8.404], [-2.02, 3.976, 8.478], [-9.908, 8.039, 8.497], [-6.069, 8.029, 8.727], [0.024, -0.163, 9.486], [-3.955, 7.915, 9.773], [-0.018, 3.954, 9.836], [-4.014, 3.928, 9.885], [-0.049, 5.872, 11.426], [-0.54, 2.143, 11.501], [-3.504, 5.852, 11.461], [-8.35, 10.662, 11.581], [-6.767, 5.194, 11.593], [-9.046, 7.425, 11.64], [-2.575, 2.578, 13.497], [-6.282, 10.116, 13.493], [-4.041, 7.869, 13.486], [-4.91, 4.79, 13.488], [-7.173, 6.994, 13.511], [-1.767, 5.675, 13.502], [0.481, 3.504, 13.495], [-9.331, 9.217, 13.531], [-0.416, 0.365, 13.541], [-8.465, 5.667, 15.146], [-2.235, 7.453, 15.131], [-5.351, 6.553, 15.145], [-4.438, 3.006, 15.15], [-7.576, 8.787, 15.162], [-3.094, 4.353, 15.147], [-10.676, 7.897, 15.168], [0.044, 5.272, 15.155], [0.906, 1.691, 15.177], [-3.573, 6.104, 15.151], [2.252, 3.036, 15.172], [-6.696, 5.203, 15.161], [-5.811, 8.324, 15.17], [-0.843, 2.164, 15.171], [-1.302, 3.92, 15.165], [-8.024, 10.566, 15.182], [1.811, 4.817, 15.17], [-8.926, 7.432, 15.186], [-4.892, 4.781, 16.87], [-1.767, 5.684, 16.872], [-7.127, 6.998, 16.882], [-4.012, 7.891, 16.87], [-9.345, 9.243, 16.889], [-6.232, 10.118, 16.887], [0.463, 3.469, 16.883], [-0.432, 0.347, 16.884], [-2.656, 2.576, 16.877], [-4.448, 3.002, 18.597], [-1.331, 3.898, 18.6], [-6.677, 5.22, 18.595], [-3.56, 6.111, 18.595], [-8.907, 7.448, 18.6], [-5.787, 8.337, 18.601], [0.893, 1.672, 18.603], [-8.015, 10.57, 18.601], [1.785, 4.788, 18.604], [-3.104, 4.349, 18.597], [0.016, 5.246, 18.598], [-5.332, 6.567, 18.595], [-2.213, 7.462, 18.594], [-7.557, 8.796, 18.601], [-8.45, 5.676, 18.595], [2.239, 3.015, 18.603], [-10.675, 7.91, 18.599], [-0.874, 2.131, 18.601], [-4.888, 4.785, 20.312], [-1.774, 5.678, 20.32], [-7.116, 7.008, 20.311], [-3.997, 7.9, 20.313], [-9.344, 9.242, 20.314], [-6.226, 10.129, 20.311], [0.447, 3.454, 20.318], [-0.44, 0.337, 20.317], [-2.668, 2.561, 20.32], [-4.455, 2.995, 22.037], [-1.34, 3.888, 22.039], [-6.67, 5.227, 22.028], [-3.557, 6.115, 22.035], [-8.898, 7.456, 22.022], [-5.78, 8.343, 22.024], [0.886, 1.663, 22.028], [-8.015, 10.569, 22.025], [1.775, 4.781, 22.033], [-3.105, 4.345, 22.042], [0.006, 5.236, 22.042], [-5.323, 6.572, 22.029], [-2.213, 7.459, 22.038], [-7.555, 8.801, 22.024], [-8.439, 5.686, 22.025], [2.233, 3.014, 22.032], [-10.676, 7.91, 22.027], [-0.888, 2.118, 22.038], [-4.885, 4.788, 23.766], [-1.782, 5.673, 23.765], [-7.103, 7.024, 23.739], [-3.986, 7.905, 23.744], [-9.342, 9.239, 23.739], [-6.219, 10.137, 23.735], [0.433, 3.444, 23.761], [-0.448, 0.33, 23.746], [-2.679, 2.547, 23.774]]}}], "notes_on_the_results": {"notes": ["in cell 1 the two interfaces together are rich in the semiconductor's anions, as the search could choose among a face's endings and add atoms; a real contact with fewer to draw on could have another barrier", "the search could add or remove atoms at the chemical potentials given, as if from a reservoir, and the interface energy includes what that gained; had the two crystals been their only source, with pure elements left over, the same cells would give 3.20 J/m², or less if those elements reacted in turn", "the calculated gap is 0.2 to 0.4 eV narrower than the measured one"]}, "run_times": ["structure search with the learned potential PET-MAD, 8 runs (164 to 258 atoms): 778 to 1,329 s each on 16 vCPUs (AMD EPYC).", "r²SCAN relaxation in our DFT code (202 atoms): 671 s on 16 vCPUs (AMD EPYC).", "r²SCAN single point in our DFT code (202 atoms): 1,075 s on 60 vCPUs (AMD EPYC)."]}